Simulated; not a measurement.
{"formula": "LaPd2Sn2", "space_group": "P4/nmm", "property": "electron–phonon coupling and superconductivity", "method": {"name": "An attempt at harmonic phonons and their coupling to the electrons by linear response in r²SCAN, without spin–orbit coupling", "program": "dft", "known_error": "In our tests, several metals that have been made had an imaginary phonon in PBEsol, and of the 48 that didn't, three had one in r²SCAN."}, "caution": "The crystal's structure or ground state is in some doubt; see the notes after the results.", "structure": {"origin_choice": 2, "cell": {"a": 4.626, "c": 10.638}, "sites": [["La", "2c", 0.25, 0.25, 0.244], ["Pd", "2a", 0.75, 0.25, 0], ["Pd", "2c", 0.25, 0.25, 0.6289], ["Sn", "2b", 0.75, 0.25, 0.5], ["Sn", "2c", 0.25, 0.25, 0.875]], "relaxed_in": "r²SCAN", "starting_structure": "a calculated one from the Open Quantum Materials Database"}, "values": {"electron_phonon_coupling_lambda": null, "superconducting_temperature_K": null}, "ground_state": {"method": "r²SCAN", "program": "dft", "energy_above_hull_meV_per_atom": 0, "magnetic_order": "none"}, "notes_on_the_results": {"notes": ["No value is given. Its phonons are real at the calculated wavevectors but come out imaginary between them, as they do in a crystal that is nearly unstable, or on a mesh that is too coarse. One such is 2.3i meV, which may be a real instability or the interpolation's fault. There were 2 runs, in which the phonons' mesh, the k-points and the Fermi surface's mesh stood for supercells of the following widths. At 13, 39 and 104 Å, some phonons came out imaginary between the calculated wavevectors. At 17, 34 and 101 Å, the same happened. No larger mesh was tried, by our limits on a calculation's memory and time.", "The remaining notes are on the crystal's structure and ground state.", "Learned potentials relaxed some other structures of this formula and put them higher, and DFT didn't calculate them, so one may still be lower."]}, "run_times": {"this_property": ["r²SCAN single point, 2 runs (10 atoms): 9 s (75 k-points) and 31 s (384 k-points) on 4 vCPUs (Intel Xeon).", "r²SCAN relaxation (10 atoms, 192 k-points, 4 steps): 20 s on 16 vCPUs (Intel Xeon).", "r²SCAN DFPT electron–phonon coupling with its ground state, Boltzmann resistivity and Eliashberg equations, completed despite an imaginary phonon, 2 runs (10 atoms): 28 min (128 k-points, 16-point q-mesh, 3,456-point fine k- and q-mesh) and 50 min (216 k-points, 8-point q-mesh, 4,096-point fine k- and q-mesh) on 60 vCPUs (Intel Xeon).", "Together these used 78 vCPU-hours."]}}